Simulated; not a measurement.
{"formula": "K3SnF7", "space_group": "Cm", "property": "effective masses", "method": {"name": "r²SCAN without spin–orbit coupling or phonons, as the bare bands' conductivity masses, averaged over each edge's carriers at 300 K", "program": "The DFT code and BoltzTraP2 26.3.1", "known_error": "We have no test on bands as narrow as its holes', whose masses depend strongly on the functional, and whose real carriers often hop as small polarons, while in our tests the electrons' masses of 12 semiconductors were 8% off HSE06's."}, "notes": ["A carrier's mass is the harmonic mean over directions.", "The distance to the next band is the least at one k-point, among the states within 0.1 eV of the edge.", "Values are capped at 50 mₑ. A heavier mass is only rough, and the interpolation's noise can make it far too light.", "Coordinates of k are in the reciprocal axes of the conventional cell.", "The remaining notes are on the crystal's structure and ground state.", "The gap of a halide in r²SCAN is typically 25 to 35% too narrow, by our tests."], "structure": {"cell": {"a": 8.613, "b": 8.335, "c": 6.543, "beta": 127.16}, "sites": [["K", "2a", 0, 0, 0], ["K", "4b", -0.0008, 0.2644, 0.4373], ["Sn", "2a", 0.4576, 0, 0.8881], ["F", "2a", 0.1892, 0, 0.5147], ["F", "2a", 0.3042, 0, 0.0237], ["F", "2a", 0.623, 0, 0.7691], ["F", "4b", 0.147, 0.3503, 0.1877], ["F", "4b", 0.3884, 0.2312, 0.7496]], "relaxed_in": "r²SCAN", "starting_structure": "a calculated one from the Alexandria database"}, "values": {"electron_mass_mₑ": 0.73, "electron_masses_by_direction_mₑ": {"at 5° from the normal to the ab plane": 0.72, "along b": 0.73, "at 5° from a": 0.74}, "electron_density_of_states_mass_mₑ": 0.71, "effective_density_of_conduction_states_at_300_K_per_cm3": 1.5e+19, "conduction_bottom_at": "Γ", "distance_to_the_next_conduction_band_eV": 3.25, "hole_mass_mₑ": 17, "hole_masses_by_direction_mₑ": {"at 4° from the normal to the ab plane": 8.6, "along b": 17, "at 4° from a": "over 50"}, "hole_density_of_states_mass_mₑ": 19, "effective_density_of_valence_states_at_300_K_per_cm3": 2.1e+21, "valence_top_at": "zone-boundary point k = (0, 1, 0)", "distance_to_the_next_valence_band_eV": 0.42}, "ground_state": {"method": "r²SCAN", "program": "dft", "energy_above_hull_meV_per_atom": 33, "magnetic_order": "none"}, "notes_on_the_results": {"notes": ["Holes, whose edge lies at the zone-boundary point k = (0, 1, 0): 8.60 mₑ at 4° from the normal to the ab plane, 16.9 along b and 5200 at 4° from a, with a harmonic mean of 17.1. Their density-of-states mass, with all bands and valleys, is 19.3 mₑ. At the edge's own wavevector, the next band lies 0.66 eV lower. Among the states within 0.1 eV of the edge, that vertical distance falls to about 0.42 eV."]}, "run_times": {"this_property": ["r²SCAN single point with band energies (11 atoms, 60 k-points, bands at 88 k-points): 38 s on 4 vCPUs (Intel Xeon).", "r²SCAN single point with band energies, 4 runs (11 atoms, 60 k-points): from 10 s (bands at 141 k-points) to 23 s (bands at 202 k-points) on 16 vCPUs (Intel Xeon), summing to 68 s.", "BoltzTraP2, band interpolation and Boltzmann transport (11 atoms, 2 bands, 391 irreducible k-points): 6 s on 4 vCPUs (AMD EPYC).", "Together these used 21 vCPU-minutes."]}}